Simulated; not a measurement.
{"formula": "Ti3B4", "space_group": "Immm", "property": "barrier to an atom's migration", "of": {"atom": "B", "mechanism": "vacancy", "path": "the easiest"}, "method": {"name": "r²SCAN in a supercell, on paths from nudged elastic bands in the learned potential PET-MAD", "program": "The DFT code, with UPET 0.3.1 and ASE 3.30 for the paths"}, "notes": ["The barrier is the least energy, above the lowest form of one isolated vacancy, at which the hops that were found join into an endless path. The energy to make the vacancy, its binding to other defects, and zero-point motion are left out.", "The supercell has 63 atoms and repeats every 9.1 Å, with the crystal's lattice held. The vacancy is neutral, since the crystal is a metal.", "The potential's own figures and the size corrections come from structures that the learned potential PET-MAD relaxed and DFT didn't. The potential was trained on r²SCAN.", "Each energy has its own size correction, for the strain between the defect and its periodic copies, which the potential finds in a cell of 315 atoms.", "An element's sites are numbered in the order in which the structure lists them.", "The search follows a limited number of forms and hops, and can miss a lower path.", "Fixed settings of the search for hops, unless a run says otherwise: BFGS relaxes the defect's forms to 0.015 eV/Å or for 150 steps, whichever comes first. Each hop is first relaxed halfway along, in up to 5 of the roomiest ways past the atoms in between. Only hops that may bear on a barrier, and a few more, get a band, by one of those ways. Another way gets one only if its middle lies below that band's top, so a lower way can be missed. A band starts with 5 to 9 images between its ends, and has springs of 1 eV/Å² and the improved tangent. FIRE moves it to 0.3 eV/Å or for 25 steps, and then, with its top image climbing and looser limits for the others, to 0.04 eV/Å or for 80 steps. A band that passes a resting place is split there. A top image that hasn't settled is then moved on its own, by BFGS. A hop is given up if its ends relax to other places, if over 0.12 eV/Å is left on its top image, or if an atom jumps over 2.2 Å between images. In a larger cell BFGS relaxes each form and saddle to 0.01 eV/Å or for 110 steps, with a saddle kept from moving along its band. Any band still running 120 minutes into the search is stopped, and so is any relaxation at 180 minutes.", "Fixed settings of DFT's correction of a hop: it takes up to 10 quasi-Newton steps, which start from the potential's force constants and move no atom over 0.2 Å. They end once the next is predicted to change the energy by under 0.02 eV, or 0.06 after the last that is allowed, and that change is added. A saddle whose first forces reach 0.15 eV/Å (rms) is also tested by a step off it, if any step is left."], "structure": {"cell": {"a": 3.033, "b": 3.256, "c": 13.721}, "sites": [["Ti", "2a", 0, 0, 0], ["Ti", "4j", 0.5, 0, 0.1852], ["B", "4i", 0, 0, 0.4357], ["B", "4j", 0.5, 0, 0.3683]], "relaxed_in": "r²SCAN", "starting_structure": "a calculated one from the Materials Project"}, "values": {"barrier_eV": 1.68, "path_crosses_the_crystal": "along a", "hops_calculated_in_DFT": [{"between": "B1 and B2", "length_Å": 1.78, "direction": "in the ac plane", "saddle_above_the_lowest_form_eV": 1.68}], "energy_above_the_lowest_form_eV": {"B1": 0.0, "B2": 0.05}, "neighbours_of_the_moving_atom": {"at_the_limiting_saddle": "3 B at 2.24 to 2.42 Å and 4 Ti at 2.26 Å", "nearest_other_atom_there": "Ti at 3.00 Å", "nearest_B_there_had_they_not_moved": "2.29 to 2.35 Å", "nearest_B_when_it_is_on_its_lattice_site": "2 at 1.78 Å"}, "size_correction_in_the_barrier_eV": -0.01, "by_the_learned_potential_alone": {"barrier_eV": 1.79, "energies_along_the_limiting_hop_without_size_correction_eV": [0.0, 0.43, 1.38, 1.8, 1.4, 0.46, 0.05], "limiting_hop_bows_by_Å": 0.1}}, "ground_state": {"method": "r²SCAN", "program": "dft", "energy_above_hull_meV_per_atom": 0, "magnetic_order": "none"}, "notes_on_the_results": {"notes": ["As the potential relaxes it, without DFT, the vacancy is lowest at B1. It is 0.03 eV higher at B2.", "On the potential's vacancy and saddle, r²SCAN found forces of 0.11 eV/Å (rms). Relaxing them in r²SCAN moved atoms by up to 0.05 Å. That took 1 step for the vacancy and 1 step for the saddle.", "Of 16 candidate hops, the potential has a finished band for 6. With no correction for the cell's size, it has the limiting hop's top at 1.80 eV. The lowest hops that this calculation left to the potential are one from B1 to B1, of 1.77 Å along c, with its top at 1.67 eV; one from B2 to B2, of 4.45 Å along ⟨110⟩, at 5.71 eV by a path that bows 2.1 Å; one from B1 to B2, of 4.48 Å in the bc plane, at 5.90 eV.", "By the potential alone, on structures that it relaxed and with its size corrections, joining hops into one network in the ab plane takes 3.9 eV more than its own easiest path. As the potential relaxes it, the path of that network's highest hop bows 2.1 Å, so there may be other ways between its ends, which weren't followed.", "Joining hops into one network in all three directions takes 6.25 eV, by a calculation that rests partly on structures which only the potential relaxed.", "In the supercell the potential has 1.80 eV for the saddle that limits its own easiest path, and on the same structures, with no atom moved, a second potential, PET-OMat, has 1.68 eV."]}, "run_times": {"this_property": ["The learned potential PET-MAD, relaxations and nudged elastic bands for a vacancy's hops, then single points of the smaller cell in PET-OMat (62 atoms, at least 6 paths, minima and saddles relaxed again with 314 atoms): 26 min on 16 vCPUs (AMD EPYC).", "The learned potential PET-MAD, finite-difference Hessian to precondition DFT's steps, 3 runs (62 atoms): 49 to 59 s each on 4 vCPUs (AMD EPYC), summing to 2.8 min.", "r²SCAN single point, 6 runs (62 atoms, 108 k-points): 51 to 76 s each on 16 vCPUs (AMD EPYC), summing to 6.0 min.", "Together these used 8.6 vCPU-hours."]}}